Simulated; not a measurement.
{"formula": "CeAs", "space_group": "Fm-3m", "property": "Bader charges", "method": {"name": "r²SCAN+rVV10, with Bader's analysis of the density", "program": "our DFT code", "known_error": "In our tests on over 100 crystals, our DFT code's and VASP's mean charges of an element differed by 0.01 e in the median, and by about 0.3 e at most, in perchlorates, where our DFT code's match a calculation with all the electrons."}, "notes": ["A Bader charge is not an oxidation state: in a salt it's usually smaller, and in an alloy it also counts how the atoms share the space.", "Our own script averages the atoms' charges, and gives any maximum of the density on a bond between two like atoms of a non-metal or metalloid to those atoms.", "Electrons between the atoms, as in an electride, count as an atom's unless the density has a maximum there.", "The remaining notes are on the crystal's structure and ground state.", "r²SCAN leaves the 4f electron of trivalent Ce at the Fermi level, which can make an insulator a metal. A partly filled 4f shell has several states in r²SCAN, and a calculation can end in one that is up to 0.1 eV per atom above the lowest.", "r²SCAN+rVV10 can give a metal moments that are too large, or that the real one lacks, and can choose the wrong order."], "caution": "The crystal's structure or ground state is in some doubt; see the notes after the results.", "structure": {"cell": {"a": 6.054}, "sites": [["Ce", "4a", 0, 0, 0], ["As", "4b", 0.5, 0.5, 0.5]], "relaxed_in": "r²SCAN+rVV10", "starting_structure": "a measured one from the Crystallography Open Database"}, "values": {"mean_charges_e": {"Ce": 1.64, "As": -1.64}, "mean_basin_volumes_Å3": {"Ce": 21.8, "As": 33.7}}, "ground_state": {"method": "r²SCAN+rVV10", "program": "our DFT code", "energy_above_hull_meV_per_atom": 0, "magnetic_order": "ferromagnetic", "kind_of_order_is_decided_in_this_method": false}, "notes_on_the_results": {"notes": ["The remaining notes are on the crystal's structure and ground state.", "The magnetic order is undecided, since the lowest states are too close to rank with confidence."]}, "run_times": {"this_property": ["Our DFT code, r²SCAN+rVV10 single point with Bader charges (2 atoms, 16×16×16 k-mesh, spin-polarised): 37 s on 4 vCPUs (AMD EPYC)."]}}